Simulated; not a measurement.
{"formula": "ZrSn2F8", "space_group": "C2/m", "property": "one free layer's structure and bands, and the energy to peel it off the crystal", "method": {"name": "r²SCAN+rVV10, with HSE06 for the gap that is marked so", "program": "dft", "known_error": "In our tests its exfoliation energies lay within the wide scatter of measurements for three crystals and 35% under the one measurement for a fourth, the gaps of 11 monolayers were on average a fifth narrower than tunnelling spectra give on a substrate (which itself narrows them), and the ionisation energies of three dichalcogenides were within 0.15 eV of the usual values on a substrate, so that with the narrow gaps their affinities came out 0.4 to 0.6 eV too large, while wide-gap BN's ionisation energy was 1.5 eV too small. Those tests were all without HSE06."}, "notes": ["Energies are for each Å² that the layer has in the crystal.", "Here k is in the reciprocal vectors of the layer's cell.", "The layer's other figures leave out spin–orbit coupling.", "The layer was relaxed with about 14 Å of vacuum between its images, keeping its symmetry, and wasn't tested for distortions or unstable vibrations. Its cell is converged to about 0.3% by its stress, with any steps made between relaxations in fixed cells.", "The space group and the ground state are the bulk crystal's, as are the sizes of the errors in the later notes, though their warnings about the method hold for the layer too.", "The remaining notes are on the crystal's structure and ground state.", "The gap of a halide in r²SCAN+rVV10 is typically 25 to 35% too narrow, by our tests."], "caution": "Some of these results are doubtful; see the notes after them.", "structure": {"free_layer": {"layer_group_in_its_standard_setting": "c2/m11", "cell": {"a": 3.776, "b": 7.324, "gamma": 104.94}, "columns": ["element", "x", "y", "height_Å"], "atoms": [["Zr", 0.0, 0.0, 0.0], ["Sn", 0.736, 0.472, -1.589], ["Sn", 0.264, 0.528, 1.589], ["F", 0.897, 0.794, -1.445], ["F", 0.1262, 0.2523, -1.154], ["F", 0.5184, 0.0368, -1.101], ["F", 0.2958, 0.5916, -0.496], ["F", 0.7042, 0.4084, 0.496], ["F", 0.4816, 0.9632, 1.101], ["F", 0.8739, 0.7477, 1.154], ["F", 0.103, 0.206, 1.445]], "relaxed_in": "r²SCAN+rVV10"}, "bulk_crystal": {"cell": {"a": 14.858, "b": 3.859, "c": 5.583, "beta": 112}, "sites": [["Zr", "2a", 0, 0, 0], ["Sn", "4i", 0.3248, 0, 0.3523], ["F", "4i", 0.0959, 0, 0.3922], ["F", "4i", 0.1278, 0, 0.9545], ["F", "4i", 0.2803, 0, 0.6779], ["F", "4i", 0.5013, 0, 0.7978]], "relaxed_in": "r²SCAN+rVV10", "starting_structure": "a calculated one from the Alexandria database"}}, "values": {"exfoliation_energy_meV_per_Å2": null, "exfoliation_energy_without_relaxing_the_layer_meV_per_Å2": 42.9, "layer_band_gap_eV": null, "layer_spacing_in_the_crystal_Å": 5.17, "shortest_contact_between_layers_Å": 2.84}, "ground_state": {"method": "r²SCAN+rVV10", "program": "dft", "energy_above_hull_meV_per_atom": 75, "magnetic_order": "none"}, "notes_on_the_results": {"notes": ["As the free layer relaxes it breaks or forms bonds (F–Sn goes from 2.94 to 2.28 Å), so it's no longer the crystal's layer. So the relaxed layer's figures are unreliable, and none is given as a value. Its structure is given as its runs left it.", "The layer's gap comes out indirect, with its valence top at a point near k = (0.44, −0.19) and its conduction bottom at k = (0.5, 0), but by under 0.1 eV, too little for the method to settle.", "In HSE06, by the DFT code, at the same positions and without spin–orbit coupling, the layer's gap is 5.36 eV, direct or nearly so. The crystal's gap in HSE06 is 5.06 eV.", "In the DFT code's r²SCAN+rVV10, the layer's gap is 4.64 eV with spin–orbit coupling and 4.67 eV without.", "The shortest contact between the crystal's layers is Sn–F, which may be partly a chemical bond, unlike those in the van der Waals crystals of our tests.", "The remaining notes are on the crystal's structure and ground state.", "Another structure of this formula, one from Alexandria in space group C2/m too but with its atoms arranged differently, lies 26 meV per atom below the crystal."]}, "run_times": {"this_property": ["r²SCAN+rVV10 single point, 12 runs (11 atoms): from 12 s to 25 s (both of those: 108 k-points) on 4 vCPUs (Intel Xeon), summing to 3.2 min.", "r²SCAN+rVV10 relaxation in a fixed cell, 7 runs (11 atoms, 18 k-points, cell with vacuum): from 5 s (7 steps) to 10 s (9 steps) on 16 vCPUs (AMD EPYC), summing to 52 s.", "r²SCAN+rVV10 single point with band energies, 4 runs (11 atoms, cell with vacuum): from 4 s (24 k-points, bands at 33 k-points) to 13 s (24 k-points, bands at 62 k-points) on 16 vCPUs, summing to 29 s.", "HSE06 single point with band energies, 2 runs (11 atoms): 9 s (15 k-points, bands at 3 k-points, cell with vacuum) and 10 s (48 k-points, bands at 2 k-points) on 16 vCPUs (AMD EPYC).", "r²SCAN+rVV10+SOC single point with band energies (11 atoms, 24 k-points, bands at 12 k-points, cell with vacuum): 7 s on 16 vCPUs (AMD EPYC).", "Together these used 41 vCPU-minutes."]}}